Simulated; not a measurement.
{"formula": "CaLa2MgRu", "space_group": "P4/mmm", "property": "electric field gradients and quadrupole couplings", "method": {"name": "r²SCAN", "program": "dft", "known_error": "In our tests on 74 crystals, 83 quadrupole couplings of various elements lay typically 10% from the measured ones, and within 25% four times in five, though small ones can be far off."}, "notes": ["The gradients are for atoms at rest. Vzz is the tensor's principal value of largest size. A coupling is the size of eQVzz/h, for the isotope's tabulated quadrupole moment Q (Stone, IAEA, INDC(NDS)-0833, 2021)."], "caution": "Some of these results are doubtful; see the notes after them.", "structure": {"cell": {"a": 5.403, "c": 5.531}, "sites": [["Ca", "1a", 0, 0, 0], ["La", "2e", 0, 0.5, 0.5], ["Mg", "1c", 0.5, 0.5, 0], ["Ru", "1d", 0.5, 0.5, 0.5]], "relaxed_in": "r²SCAN", "starting_structure": "a calculated one from the Alexandria database"}, "values": {"sites": {"Ca": {"Vzz_1e21_V_per_m2": -1.0, "asymmetry": 0.0, "isotope": "43Ca", "quadrupole_coupling_size_MHz": 0.982, "highest_NQR_line_MHz": 0.21}, "La": {"Vzz_1e21_V_per_m2": 9.62, "asymmetry": 0.61, "Vzz_axis": "at right angles to c (towards a neighbouring Ru)", "isotope": "139La", "quadrupole_coupling_size_MHz": 47.9, "highest_NQR_line_MHz": 9.87}, "Mg": {"Vzz_1e21_V_per_m2": -3.46, "asymmetry": 0.0, "isotope": "25Mg", "quadrupole_coupling_size_MHz": 16.6, "highest_NQR_line_MHz": 4.99}, "Ru": {"Vzz_1e21_V_per_m2": -17.1, "asymmetry": 0.0, "isotope": "101Ru", "quadrupole_coupling_size_MHz": 190, "highest_NQR_line_MHz": 57.0}}}, "ground_state": {"method": "r²SCAN", "program": "dft", "energy_above_hull_meV_per_atom": 85, "magnetic_order": "none"}, "notes_on_the_results": {"notes": ["At Ca, Mg and Ru, a coarser mesh of k-points may change the gradient by up to a quarter, or by 0.04 × 10²¹ V/m² where it is small."]}, "run_times": {"this_property": ["r²SCAN single point with electric field gradients, 2 runs (5 atoms): 19 s (1,134 k-points) and 30 s (2,420 k-points) on 4 vCPUs (AMD EPYC)."]}}